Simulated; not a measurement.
{"formula": "LaAl2", "space_group": "P6/mmm", "property": "relaxed structure and formation energy", "method": {"name": "r²SCAN", "program": "dft", "known_error": "On alloys and other crystals with few anions or none in our tests, it missed measured formation enthalpies by 0.05 eV per atom and volumes by 1.5% on average. Its competing phases and elements may have used any of our builds. Put on one zero, their energies agreed within 0.13 meV per atom in nine of ten, but about one magnetic run in fifty ended in another state."}, "notes": ["A learned potential took the relaxation's first steps, and DFT finished it. No distortion of lower symmetry was looked for, except any that an order of spins or orbitals brings, so the crystal may be unstable against one.", "The hull is built from a list of measured and predicted phases of these elements, in the same method. Most of those were relaxed by a learned potential and then loosely by DFT, which in a few left the potential's cell as it was.", "The states at the Fermi level are averaged over about 0.1 eV.", "The formation energy is relative to double hcp La and fcc Al."], "structure": {"cell": {"a": 4.465, "c": 4.471}, "sites": [["La", "1a", 0, 0, 0], ["Al", "2d", "1/3", "2/3", 0.5]], "relaxed_in": "r²SCAN", "before_relaxation": {"source": "a calculated one from the Alexandria database", "space_group": "P6/mmm", "cell": {"a": 4.477, "c": 4.387}, "sites": [["La", "1a", 0, 0, 0], ["Al", "2d", "1/3", "2/3", 0.5]]}}, "values": {"formation_energy_eV_per_atom": -0.514, "energy_above_hull_meV_per_atom": 27, "cohesive_energy_eV_per_atom": 4.22, "band_gap_eV": 0.0, "states_at_fermi_level_per_eV_per_atom": 0.52, "unenhanced_sommerfeld_coefficient_mJ_per_K2_per_mol_of_atoms": 1.24, "density_g_per_cm3": 4.15, "volume_Å3_per_atom": 25.73, "magnetic_order": "none", "dimensions_of_bonding": 3, "is_polar": false, "nearest_neighbours_Å": {"Al–Al": 2.58, "La–Al": 3.41}, "neighbours": {"La": "12 Al at 3.41 Å", "Al": "3 Al at 2.58 Å and 6 La at 3.41 Å"}, "lowest_mixture_of_other_formulas": [{"formula": "LaAl3", "space_group": "P6_3/mmc", "share_of_atoms": 0.667, "formation_energy_eV_per_atom": -0.481, "structure_is_from": "the Materials Project"}, {"formula": "LaAl", "space_group": "Cmcm", "share_of_atoms": 0.333, "formation_energy_eV_per_atom": -0.466, "structure_is_from": "the Materials Project"}], "energy_above_that_mixture_meV_per_atom": -39}, "measured": ["Measured on LaAl2 (cubic Laves, Fd-3m): Sommerfeld coefficient 3.67 mJ/(K²·mol of atoms) (specific heat).", "Measured on LaAl2 (Fd-3m): Sommerfeld coefficient 3.67 mJ/(K² mol of atoms) (from the low-temperature heat capacity, on a polycrystal).", "Measured on LaAl2 (Fd-3m): band gap 0 eV (a metal, no gap).", "Measured on Al2La (Fd-3m): band gap 0 eV (a metal, no gap).", "Measured on LaAl2 (Fd-3m): density 4.74 g/cm³ (X-ray density).", "Measured on LaAl2 (Fd-3m): formation enthalpy -36 kcal/mol (298 K)."], "notes_on_the_results": {"notes": ["The crystal lies 27 meV per atom above another structure of this formula, one from the Materials Project in space group Fd-3m. That structure has a formation energy of −0.541 eV per atom and 22.4 Å³ per atom, and is listed with 6 atoms in its primitive cell. On its own mesh of k-points, that structure's gap is zero in r²SCAN. The Materials Project or the COD lists a sample in that space group.", "The relaxed crystal is itself among the listed phases, one built by analogy with a form of LaGa₂.", "No lower state came from starting with parallel or opposed spins."]}, "run_times": {"relaxation_and_ground_state": ["The learned potential PET-MAD, first guess at the structure, which DFT may not use (3 atoms): 17 s on 4 vCPUs (AMD EPYC).", "r²SCAN single point, 8 runs: from 4 s (3 atoms, 8×8×8 k-mesh, light settings) to 13 s (6 atoms, 256 k-points, spin-polarised, light settings) on 4 vCPUs (Intel Xeon), summing to 64 s.", "r²SCAN relaxation (3 atoms, 576 k-points, 7 steps): 11 s on 4 vCPUs (Intel Xeon).", "r²SCAN relaxation (3 atoms, 15×15×15 k-mesh, 5 steps): 7 s on 16 vCPUs (Intel Xeon).", "r²SCAN single point with band energies (3 atoms, 9×9×9 k-mesh, bands at 236 k-points): 9 s on 4 vCPUs (Intel Xeon).", "Together these used 8.6 vCPU-minutes."]}}